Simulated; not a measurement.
{"material": "amorphous SiO₂/largely crystalline HfO₂ with an oxide layer of 75% Ge and 25% Ti", "family": "dipole layers between amorphous silica and largely crystalline hafnia", "design": {"dopant": "Ge", "codopant": "Ti", "share": 25}, "added_cations_1e14_per_cm2": {"Ge": 5.44, "Ti": 1.81}, "method": "Learned potentials made this structure. NEP89 quenched the two films, and PET-MAD relaxed them, and then, with every mass set to 25 u, melted the middle of the stack at 5000 K, held it at 3200 K for 4.5 ps, cooled it to 1400 K in 9 ps and then to 100 K, and relaxed it. r²SCAN at 500 eV (PAW, Γ point, dipole correction) then relaxed it for up to 12 steps, towards 0.12 eV/Å. Atoms tagged 0 stayed where the potentials put them, and those tagged 2 moved as one body. The undoped stacks' and crystalline oxides' values were calculated beforehand in the DFT code, with the same PAW files. A threshold shift is the vacuum step of a blank, which is the same stack with a layer of HfO₂, less this stack's.", "check_against_measurements": "This method missed its check: for six elements, differences between mean shifts were 0.32 V off, where 0.25 was allowed and predicting no change gives 0.44. That supports a large change's direction, and not its size. The other quantities are unchecked. No measured shift was compared for Ge. Measured with Ti alone, in other stacks: about +0.25 V for 1 nm of its oxide (Maeng et al., Applied Physics Letters 96, 082905, 2010).", "limits": "There is no silicon channel, gate metal or fixed charge, and the layer was put at the interface by hand. The potentials have no explicit long-range electrostatics. PET-MAD's energies favour large dipoles more than r²SCAN's do, so it probably exaggerates differences between layers. The slab's free faces can set its gap. The melt's height is fixed by an assumed volume for each oxide, which the added thickness mostly repeats.", "note": "This is one small glass. Its step scatters from glass to glass by 0.6 to 1.2 V, depending on the layer, so only the mean of many is a prediction. A state's shares are as the DFT code divides it among the atoms, and another division would give other shares.", "zero_of_the_shifts": "The blank only adds HfO₂ to HfO₂, which should shift nothing, yet its vacuum step lies 0.26 ± 0.05 V from that of the stack with no layer, for an unknown cause. So the zero of these shifts is unsure by about that much, and those from the blank were mostly more negative than the measured ones. This layer's mean shift is negative from the blank and positive from the stack with no layer, so the calculation doesn't show which way it moves a threshold.", "threshold_shift_of_all_cells_V": {"mean": -0.03, "standard_error": 0.064, "cells": 124, "mean_from_the_stack_with_no_layer": 0.237}, "r2SCAN": {"vacuum_step_hafnia_less_silica_eV": -1.343, "slab_gap_eV": 3.213, "highest_filled_state_shares": {"O": 0.95, "Si": 0.0, "Hf": 0.05, "Ge": 0.0, "Ti": 0.0}, "lowest_empty_state_shares": {"O": 0.22, "Si": 0.01, "Hf": 0.03, "Ge": 0.04, "Ti": 0.71}, "threshold_shift_V": -0.249, "largest_force_left_eV_per_angstrom": 0.113, "dopants": {"Ge": {"effective_coordination_number": 4.2, "oxygen_bond_angstrom": 1.773, "share_of_its_oxygens_on_Si": 0.32, "share_of_its_oxygens_on_Hf": 0.68}, "Ti": {"effective_coordination_number": 4.62, "oxygen_bond_angstrom": 1.893, "share_of_its_oxygens_on_Si": 0.38, "share_of_its_oxygens_on_Hf": 0.62}}, "Si_O_Si_bridges": 41, "oxygens_on_one_Si": 14, "O_O_bonds": 0}, "structure_from_the_learned_potentials": {"cell_angstrom": [10.5, 10.5, 29.0], "elements": "O O O Si O Si O Si O O O Si Si O Si O Si O O Si O O O Si Si O O O Si Si O Si O Si O Si O Si O Si O O Si O Si O O O O Si O O O O O O O O O O Si O Si O Si O O O O O Si O O O O O Hf O Hf Hf Hf Hf O O O O Hf O O Hf O O Hf O O Hf O O Hf O O O Hf O O O O Hf O Hf Hf O O O Hf O Hf O Hf O Hf O O Hf O O O O O O O O O O Hf Hf O Hf O Hf O O Hf O Ge Ge O O O O Ti Ge O Ge O O O O Ti O O O O O Ge O O Ge", "tags": "000101100101110000010110110111000110101010011011010010101100001101010001111121112211212122222212221121112121221222111212111222212112112122122112111111111111111111111111", "positions_angstrom": [[5.747, 2.725, 7.657], [1.735, 3.892, 5.688], [0.318, 4.396, 7.834], [6.33, 2.97, 9.138], [6.294, 5.914, 7.517], [4.735, 3.211, 11.649], [1.435, 3.737, 10.063], [0.259, 4.372, 6.207], [9.318, 0.576, 5.426], [5.536, 6.352, 17.978], [5.131, 6.697, 5.421], [9.925, 8.441, 11.473], [0.709, 4.981, 9.288], [1.025, 1.784, 11.937], [8.843, 1.992, 6.087], [10.344, 5.91, 5.804], [7.461, 5.685, 8.619], [9.013, 8.357, 6.066], [1.593, 8.544, 7.79], [6.814, 7.893, 10.779], [6.5, 4.325, 5.466], [5.737, 8.81, 9.879], [8.859, 1.193, 12.485], [5.953, 2.95, 6.068], [1.648, 7.882, 9.27], [6.155, 7.576, 12.223], [3.918, 0.04, 8.653], [9.996, 5.5, 10.291], [6.97, 4.582, 13.272], [4.313, 8.942, 9.042], [9.634, 3.344, 5.597], [9.035, 6.769, 6.268], [1.346, 0.962, 8.459], [1.566, 3.302, 11.627], [5.712, 4.346, 12.281], [6.416, 5.857, 5.887], [0.05, 9.755, 12.219], [2.049, 9.017, 6.308], [7.03, 1.677, 9.891], [10.226, 0.905, 8.49], [7.094, 6.518, 9.952], [4.352, 7.884, 7.76], [3.193, 3.701, 6.416], [1.682, 6.264, 9.118], [8.258, 7.65, 16.441], [0.735, 9.336, 5.45], [3.044, 8.408, 9.941], [7.113, 4.23, 16.544], [9.304, 1.963, 7.656], [9.58, 4.615, 11.611], [8.743, 6.346, 7.841], [9.842, 10.011, 7.763], [0.484, 4.273, 12.415], [4.4, 3.028, 5.503], [8.335, 8.548, 11.063], [3.531, 5.275, 6.897], [5.175, 1.771, 12.238], [3.16, 0.184, 13.618], [7.236, 1.981, 5.751], [2.794, 10.474, 6.415], [9.833, 9.723, 6.163], [7.792, 6.409, 5.313], [10.44, 0.8, 12.642], [9.067, 3.294, 10.873], [3.943, 6.858, 6.523], [9.716, 0.779, 10.004], [7.516, 4.09, 8.936], [10.2, 7.273, 12.624], [2.828, 7.73, 5.71], [3.059, 2.506, 7.538], [2.815, 0.906, 7.768], [6.752, 7.507, 15.809], [2.213, 8.34, 20.003], [9.48, 3.307, 15.754], [4.841, 2.081, 15.375], [2.187, 2.81, 15.494], [0.446, 5.672, 23.257], [4.057, 9.595, 18.733], [9.02, 4.335, 18.009], [0.245, 1.617, 19.47], [2.196, 8.336, 22.152], [7.444, 5.672, 23.257], [2.011, 0.613, 19.267], [6.557, 5.736, 14.312], [7.446, 6.925, 21.673], [5.542, 2.762, 20.084], [9.195, 8.336, 22.155], [9.333, 3.127, 20.027], [7.443, 4.201, 21.869], [5.692, 3.085, 22.159], [0.444, 9.451, 21.869], [9.193, 4.524, 23.684], [7.446, 0.42, 23.263], [7.443, 1.674, 21.681], [6.377, 0.707, 18.782], [0.445, 0.419, 23.263], [5.699, 9.773, 23.684], [2.195, 4.522, 23.686], [2.87, 6.231, 15.964], [2.624, 4.609, 17.291], [7.447, 9.453, 21.866], [5.793, 7.917, 20.04], [7.409, 6.857, 19.434], [1.099, 6.055, 15.038], [5.69, 1.717, 23.635], [8.155, 2.49, 17.82], [2.193, 6.965, 23.624], [0.563, 7.172, 19.534], [5.694, 6.968, 23.627], [3.943, 5.672, 23.255], [0.502, 2.048, 16.146], [3.941, 4.199, 21.867], [9.193, 9.771, 23.687], [9.196, 1.715, 23.635], [2.096, 9.556, 18.015], [9.141, 7.72, 19.998], [4.997, 0.801, 13.931], [2.192, 1.712, 23.638], [8.199, 0.281, 17.685], [5.692, 4.527, 23.681], [4.348, 1.113, 19.352], [9.316, 7.842, 15.239], [10.248, 0.672, 17.433], [2.192, 3.082, 22.162], [0.444, 6.924, 21.672], [3.945, 6.925, 21.671], [2.197, 9.77, 23.682], [3.89, 2.248, 17.867], [9.197, 6.966, 23.629], [8.918, 0.633, 19.582], [0.179, 5.352, 18.715], [0.444, 1.672, 21.68], [1.938, 3.126, 19.997], [1.519, 8.525, 14.523], [9.193, 3.084, 22.161], [3.99, 7.425, 19.251], [3.942, 1.673, 21.68], [5.697, 8.336, 22.152], [0.497, 8.412, 18.029], [3.947, 0.42, 23.262], [3.949, 9.452, 21.868], [7.644, 4.895, 19.33], [7.41, 2.248, 19.696], [0.445, 4.199, 21.87], [1.866, 10.208, 14.615], [8.492, 1.696, 10.823], [5.8, 9.502, 14.145], [8.085, 8.826, 17.522], [3.143, 3.456, 11.999], [8.353, 5.104, 12.541], [5.808, 7.697, 14.054], [1.777, 4.42, 18.833], [7.238, 3.152, 14.013], [7.764, 2.764, 15.656], [0.5, 3.061, 17.935], [5.035, 3.334, 10.049], [2.472, 5.919, 19.55], [0.391, 0.768, 14.264], [6.026, 5.669, 16.301], [3.011, 7.607, 17.373], [8.457, 6.344, 17.403], [4.244, 7.103, 14.761], [2.066, 0.158, 16.277], [0.356, 8.255, 10.167], [3.711, 3.084, 16.331], [4.451, 4.719, 15.835], [7.635, 1.035, 15.812], [0.216, 7.357, 14.304]]}, "structure_after_r2SCAN": {"cell_angstrom": [10.5, 10.5, 29.0], "elements": "O O O Si O Si O Si O O O Si Si O Si O Si O O Si O O O Si Si O O O Si Si O Si O Si O Si O Si O Si O O Si O Si O O O O Si O O O O O O O O O O Si O Si O Si O O O O O Si O O O O O Hf O Hf Hf Hf Hf O O O O Hf O O Hf O O Hf O O Hf O O Hf O O O Hf O O O O Hf O Hf Hf O O O Hf O Hf O Hf O Hf O O Hf O O O O O O O O O O Hf Hf O Hf O Hf O O Hf O Ge Ge O O O O Ti Ge O Ge O O O O Ti O O O O O Ge O O Ge", "tags": "000101100101110000010110110111000110101010011011010010101100001101010001111121112211212122222212221121112121221222111212111222212112112122122112111111111111111111111111", "positions_angstrom": [[5.747, 2.725, 7.657], [1.735, 3.892, 5.688], [0.318, 4.396, 7.834], [6.316, 2.982, 9.136], [6.294, 5.914, 7.517], [4.754, 3.355, 11.617], [1.497, 3.825, 10.026], [0.259, 4.372, 6.207], [9.318, 0.576, 5.426], [5.495, 6.898, 17.724], [5.131, 6.697, 5.421], [9.941, 8.584, 11.413], [0.731, 5.035, 9.26], [1.091, 1.869, 11.8], [8.843, 1.992, 6.087], [10.344, 5.91, 5.804], [7.461, 5.685, 8.619], [9.013, 8.357, 6.066], [1.593, 8.544, 7.79], [6.871, 8.004, 10.656], [6.5, 4.325, 5.466], [5.811, 8.887, 9.733], [8.906, 1.35, 12.473], [5.953, 2.95, 6.068], [1.695, 7.908, 9.272], [6.174, 7.817, 12.091], [3.918, 0.04, 8.653], [10.033, 5.577, 10.264], [6.902, 4.821, 13.136], [4.339, 8.962, 9.012], [9.634, 3.344, 5.597], [9.035, 6.769, 6.268], [1.346, 0.962, 8.459], [1.611, 3.402, 11.585], [5.7, 4.595, 12.08], [6.416, 5.857, 5.887], [0.055, 9.905, 12.142], [2.049, 9.017, 6.308], [7.029, 1.716, 9.911], [10.226, 0.905, 8.49], [7.123, 6.566, 9.929], [4.352, 7.884, 7.76], [3.193, 3.701, 6.416], [1.714, 6.302, 9.078], [8.373, 8.092, 16.339], [0.735, 9.336, 5.45], [3.097, 8.416, 9.938], [7.205, 4.804, 16.337], [9.304, 1.963, 7.656], [9.605, 4.682, 11.571], [8.743, 6.346, 7.841], [9.842, 10.011, 7.763], [0.504, 4.34, 12.376], [4.4, 3.028, 5.503], [8.379, 8.665, 10.926], [3.531, 5.275, 6.897], [5.301, 2.014, 12.319], [3.582, 0.512, 13.875], [7.236, 1.981, 5.751], [2.794, 10.474, 6.415], [9.833, 9.723, 6.163], [7.792, 6.409, 5.313], [10.495, 0.946, 12.564], [9.132, 3.365, 10.788], [3.943, 6.858, 6.523], [9.697, 0.812, 9.995], [7.516, 4.09, 8.936], [10.158, 7.499, 12.644], [2.828, 7.73, 5.71], [3.059, 2.506, 7.538], [2.815, 0.906, 7.768], [6.993, 7.788, 15.537], [2.033, 8.798, 19.82], [9.396, 3.404, 15.358], [4.853, 2.558, 15.445], [2.127, 3.208, 15.333], [0.27, 6.184, 23.063], [3.89, 10.077, 18.616], [8.871, 4.827, 17.938], [0.08, 2.092, 19.27], [2.021, 8.849, 21.958], [7.269, 6.185, 23.063], [1.81, 1.056, 19.156], [6.473, 6.023, 14.092], [7.271, 7.438, 21.479], [5.377, 3.229, 19.89], [9.019, 8.848, 21.961], [9.121, 3.606, 19.797], [7.268, 4.714, 21.675], [5.517, 3.598, 21.965], [0.269, 9.964, 21.675], [9.018, 5.037, 23.49], [7.271, 0.933, 23.069], [7.267, 2.187, 21.487], [6.207, 1.145, 18.59], [0.27, 0.932, 23.069], [5.524, 10.286, 23.49], [2.019, 5.035, 23.493], [2.883, 6.699, 15.852], [2.531, 5.07, 17.127], [7.272, 9.966, 21.672], [5.647, 8.431, 19.851], [7.282, 7.442, 19.202], [1.108, 6.485, 14.976], [5.514, 2.23, 23.442], [7.974, 2.939, 17.553], [2.018, 7.478, 23.431], [0.396, 7.607, 19.36], [5.519, 7.48, 23.433], [3.768, 6.185, 23.061], [0.457, 2.382, 15.966], [3.766, 4.712, 21.673], [9.017, 10.284, 23.493], [9.021, 2.228, 23.442], [1.922, 9.981, 17.92], [9.005, 8.264, 19.835], [5.457, 1.255, 14.122], [2.017, 2.225, 23.444], [8.036, 0.67, 17.52], [5.517, 5.039, 23.487], [4.135, 1.576, 19.232], [9.5, 8.484, 15.248], [10.055, 1.075, 17.271], [2.017, 3.595, 21.968], [0.269, 7.437, 21.478], [3.77, 7.438, 21.478], [2.022, 10.283, 23.488], [3.645, 2.703, 17.777], [9.022, 7.478, 23.435], [8.727, 1.106, 19.395], [0.078, 5.754, 18.618], [0.269, 2.185, 21.486], [1.774, 3.588, 19.824], [1.717, 8.897, 14.336], [9.017, 3.597, 21.967], [3.855, 7.912, 19.098], [3.766, 2.186, 21.486], [5.522, 8.849, 21.959], [0.34, 8.813, 17.835], [3.772, 0.932, 23.068], [3.774, 9.965, 21.675], [7.492, 5.473, 19.156], [7.213, 2.659, 19.49], [0.269, 4.712, 21.676], [2.094, 10.59, 14.546], [8.509, 1.787, 10.803], [6.099, 9.84, 14.017], [7.885, 9.198, 17.437], [3.173, 3.577, 11.984], [8.357, 5.19, 12.46], [5.927, 8.078, 13.903], [1.681, 4.883, 18.658], [7.027, 3.402, 13.959], [7.664, 3.147, 15.616], [0.365, 3.477, 17.721], [5.0, 3.342, 10.004], [2.366, 6.384, 19.376], [0.536, 0.997, 14.132], [5.955, 6.137, 16.064], [2.9, 8.092, 17.241], [8.621, 6.832, 17.315], [4.437, 7.518, 14.83], [1.956, 0.572, 16.212], [0.42, 8.316, 10.166], [3.605, 3.53, 16.215], [4.384, 5.14, 15.715], [7.291, 1.387, 15.645], [0.297, 7.83, 14.248]]}, "run_times": ["melt and quench of 2 cells with the learned potential PET-MAD, 64 runs (168 atoms): 2,478 to 6,967 s each on 4 vCPUs (AMD EPYC, Intel Xeon).", "r²SCAN relaxation, 127 runs (168 atoms): 91 to 1,007 s each on 16 vCPUs (AMD EPYC, Intel Xeon).", "HSE06 single point, 4 runs (168 atoms): 656 to 1,028 s each on 16 vCPUs (AMD EPYC, Intel Xeon)."]}